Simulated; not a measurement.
{"formula": "YPt3", "space_group": "Pm-3m", "property": "relaxed structure and ground state", "method": {"name": "HSEsol", "program": "dft", "in_general": "The crystal is relaxed with density functional theory in a plane-wave PAW code, using HSEsol, a hybrid of PBEsol with a quarter of exact exchange at short range, with spin. DFT starts from a learned potential's guess (PET-MAD or PET-OMat) where that lies near the starting structure, and from the starting structure too where the guess goes far. A few collinear magnetic orders are tried wherever a moment survives, and the relaxation keeps the starting symmetry unless such an order lowers it. All this is at 0 K, for perfectly ordered crystals, without zero-point energy, spin–orbit coupling, a Hubbard U or long-range dispersion forces. Here r²SCAN relaxes each crystal first and searches its magnetic orders. HSEsol then relaxes it again on a coarser k-mesh, and its energy is corrected to the usual mesh by the change that r²SCAN shows between the two. In HSE06, where we tested it, that leaves an error of about 2 meV per atom in an insulator, and up to 20 in a metal. Where both functionals give a crystal no moments and a gap of over 0.15 eV, and r²SCAN shows that the coarser mesh displaces its structure, that is corrected in the same way.", "caveats": ["HSEsol keeps HSE06's screening length, which HSE06's authors chose partly by its agreement with 13 solids' measured band gaps."]}, "notes": ["HSEsol began from r²SCAN's result, and ran on a coarser k-mesh. Its energy is corrected to the usual mesh by the change that r²SCAN shows between the two, which in a metal leaves it uncertain by 5 to 20 meV per atom."], "structure": {"cell": {"a": 4.049}, "sites": [["Y", "1a", 0, 0, 0], ["Pt", "3c", 0, 0.5, 0.5]], "relaxed_in": "HSEsol", "starting_structure": "a measured one from the Crystallography Open Database", "before_relaxation": {"space_group": "Pm-3m", "cell": {"a": 4.069}, "sites": [["Y", "1a", 0, 0, 0], ["Pt", "3c", 0, 0.5, 0.5]]}}, "values": {"volume_Å3_per_atom": 16.59, "density_g_per_cm3": 16.87, "formation_energy_eV_per_atom": -1.125, "band_gap_eV": 0.0, "magnetic_order": "none"}, "measured": ["Measured at an unlisted temperature: a = 4.069 Å (Erdmann and Keller, Journal of Solid State Chemistry 7, 40, 1973; COD 1537937). The relaxed volume is 1.5% smaller."], "notes_on_the_results": {"notes": ["Relaxed YPt₃: space group Pm-3m, 4 atoms in the primitive cell, 16.59 Å³ per atom, 16.87 g/cm³", "Neighbours: Y has 12 Pt at 2.86 Å [cuboctahedron]. Pt has 4 Y at 2.86 Å and 8 Pt at 2.86 Å [cuboctahedron].", "Formation energy: −1.125 eV per atom, from hcp Y (space group P6_3/mmc, ferromagnetic in the lowest state that our search found in HSEsol, unlike the real metal) and fcc Pt (space group Fm-3m, ferromagnetic in the lowest state that our search found in HSEsol, unlike the real metal).", "Magnetism: no moments. No lower state with moments came from a search in r²SCAN, or from a start with high spins in HSEsol.", "r²SCAN had relaxed the crystal to 17.19 Å³ per atom.", "Band gap (HSEsol): none, so it is a metal."]}, "run_times": {"this_calculation": ["r²SCAN single point, 6 runs (4 atoms): from 3 s (500 k-points, light settings) to 6 s (3,456 k-points) on 4 vCPUs, summing to 29 s.", "r²SCAN relaxation, 2 runs (4 atoms): 7 s (9×9×9 k-mesh, 5 steps) and 10 s (3,456 k-points, 4 steps) on 4 vCPUs (Intel Xeon 6975P-C).", "HSEsol single point, 3 runs (4 atoms, 500 k-points): from 25 s to 51 s (spin-polarised) on 16 vCPUs (AMD EPYC), summing to 2.1 min.", "HSEsol relaxation (4 atoms, 500 k-points, 5 steps): 1.7 min on 16 vCPUs (AMD EPYC).", "Together these used 64 vCPU-minutes."]}}